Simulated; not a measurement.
{"formula": "SrHfO3", "space_group": "I4/mcm", "property": "point defect", "of": {"defect": "interstitial H"}, "method": {"name": "r²SCAN supercell at one k-point, searched from several starting structures in PBEsol, corrected for its size, and set against HSE06's band edges", "program": "VASP 6.6.1, with our DFT code for the band edges and the permittivity, and pydefect 0.10.1 for the correction", "known_error": "This sort of defect wasn't checked systematically, but donors' levels deeper than 0.1 eV were 0.4 eV from measured ones on average, and anion vacancies' 0.6 eV; formation energies were 0.5 eV off for Schottky and Frenkel pairs, nearly all in halides, and a like calculation of neutral oxygen vacancies was 0.8 eV off."}, "notes": ["Charges from +1 to −1 were calculated, in a supercell of 60 atoms whose images lie 10.0 Å apart. There, at one mean-value k-point, away from Γ, VASP relaxed twelve defect structures with PBEsol, and then, with r²SCAN, the best at each charge that the defect held. A relaxation stops, often at its first step in the second functional, once it is predicted to gain under 4 meV more in the first or 8 meV in the second, and that gain is counted. One that runs out of steps may have up to 50 meV left. The size correction (after Kumagai and Oba) uses a static permittivity of 26 to 38 by axis.", "The band edges are HSE06's, by our DFT code, 5.7 eV apart. Aligned by the mean electrostatic potential, HSE06's valence-band top lies 0.71 eV below r²SCAN's, and its conduction-band bottom 0.36 eV above r²SCAN's, whose gap is 4.66 eV with the supercell's settings. These values leave out spin–orbit coupling, which narrows the ground state's gap by 0.12 eV. Unless it is said below, a deep level stays put while those edges move, so its depth changes by that edge's shift.", "Only its likeliest places were calculated, so a lower one may have been missed. Only the nearest neighbours are listed, so longer bonds may be left out.", "The remaining notes are on the crystal's structure and ground state.", "A real form can lie above another if it is made at high pressure or temperature. DFT can also misrank two forms, as r²SCAN puts rutile above anatase, and hcp Co above bcc.", "The gap in r²SCAN is typically 20 to 30% too narrow, by our tests.", "With spin–orbit coupling a gap in r²SCAN is usually too narrow, so it needn't be nearer the real one than the gap without."], "caution": "Some of these results are doubtful; see the notes after them.", "values": {"stable_charges": null, "transition_levels": null, "formation_energy_with_fermi_level_at_valence_band_top_eV": null, "formation_energy_with_fermi_level_in_mid_gap_eV": null}, "structure": {"cell": {"a": 5.742, "c": 8.295}, "sites": [["Sr", "4b", 0, 0.5, 0.25], ["Hf", "4c", 0, 0, 0], ["O", "4a", 0, 0, 0.25], ["O", "8h", 0.1958, 0.6958, 0]], "relaxed_in": "r²SCAN", "starting_structure": "a calculated one from the Materials Project"}, "ground_state": {"method": "r²SCAN", "program": "our DFT code", "energy_above_hull_meV_per_atom": 7, "magnetic_order": "none"}, "notes_on_the_results": {"notes": ["The defect's levels aren't settled, since the perfect crystal itself gains by the distortion that the defect sets off.", "What follows is what came out all the same, and none of it is settled. Started from the distortion around one of the defect's states, the perfect supercell falls by 0.15 eV in PBEsol, and each state's energy may hold a gain of that kind. As the Fermi level rises through the gap, the defect's charge goes from +1 to −1. (+1/−1) lies 4.01 eV above the valence-band top and 1.72 eV below the conduction-band bottom. It takes more than one electron at once (negative U), and there the charge 0 lies 1.42 eV higher.", "At a charge of +1, it has 1 O at 1.02 Å. At a charge of −1, it has 1 Hf at 1.91 Å, 2 O at 2.21 Å and 2 Sr at 2.31 Å.", "Formation energy, not settled: 1.01 eV with the Fermi level in mid-gap (−1.85 eV at the valence-band top and 0.43 eV at the conduction-band bottom), under the conditions of growth that favour the defect most, with a chemical potential, counted from the element at 0 K, of −0.71 eV for H, in equilibrium with H₂ gas at 1000 K and 1 bar. Steam and other gaseous compounds are counted only as solids at 0 K, so in a crystal that hydrogen reduces easily the true energy is higher. Where the energy is below zero, the defect would form until it had moved the Fermi level. From H₂ gas at 1000 K and 1 bar, whatever else that would form, H⁺ costs −1.85 eV with the Fermi level at the valence-band top.", "The remaining notes are on the crystal's structure and ground state.", "The crystal lies 7 meV per atom above another structure of this formula, one from the Materials Project in space group Pnma."]}, "run_times": {"this_property": ["Our DFT code, HSE06 single point with band energies (10 atoms, 75 k-points, bands at 2 k-points): 29 s on 16 vCPUs (AMD EPYC).", "Our DFT code, r²SCAN single point with band energies (10 atoms, 5×5×5 k-mesh, bands at 4 k-points): 9 s on 4 vCPUs (AMD EPYC).", "Our DFT code, r²SCAN DFPT Γ-point phonons, permittivity and Born charges with their ground state (10 atoms, 75 k-points, further k-points of its own for the field's response): 50 s on 4 vCPUs (Intel Xeon 6975P-C).", "pydefect, finite-size charge corrections, 14 runs: 1 to 3 s each on 4 vCPUs (AMD EPYC), summing to 26 s.", "Its runs, timed or not, include those on the perfect crystal, and any on an element, but not those behind its hull of competing phases."]}}